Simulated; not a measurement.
{"formula": "Cu3Sn", "space_group": "P6_3/mmc", "property": "Seebeck coefficient against doping and temperature", "of": {"carriers": "electrons"}, "method": {"name": "Boltzmann equation at a constant relaxation time, on r²SCAN's bands with spin–orbit coupling", "program": "The DFT code and BoltzTraP2 26.3.1", "known_error": "In our tests on six undoped semimetals at 300 K, it had the wrong sign in four, and missed the measured coefficients by 9 to 177 μV/K. In later tests with the DFT code on ScAs and WSi₂, whose bands overlap by over 1 eV, it had the right signs, and missed their small coefficients by up to 7 μV/K. Our only test on a doped crystal whose bands overlap by over 0.1 eV in r²SCAN was Cu₃SbSe₄, which is really a semiconductor, and there it missed measured coefficients by up to 340 μV/K."}, "notes": ["Each mass is that of one parabolic band with as many electrons and the same conductivity or Seebeck coefficient. Those are of the electrons alone, and count the undoped crystal's own among them.", "The values without an axis are for grains of all orientations side by side.", "While one sign of carrier conducts, the coefficient depends on how the relaxation time changes with energy, and not on its length. The second set of values has scattering in proportion to the density of states, which in doped crystals missed measurements by more, nearly always falling short, and sometimes had the wrong sign. Among undoped semimetals it had the measured sign in CoSi, NbP, NbAs, TaAs and ScAs, but on r²SCAN's bands not in Fe₂VAl.", "Doping only moves the Fermi level in the static crystal's bands, which is crude at 10²¹ per cm³. Phonon drag and polarons are left out, and whether the crystal can be so doped or so heated isn't calculated.", "The remaining notes are on the crystal's structure and ground state.", "r²SCAN puts grey tin, the reference for Sn, about 0.1 eV per atom too far below white tin, the metal (against the real difference in Mehl et al., arXiv:2010.07168). So a metal's formation energy can be about 0.1 eV too high for each Sn atom, as our fit to measured intermetallics also finds, with a wide scatter. That changes its energy above the hull only where elemental Sn is a competing phase."], "caution": "Some of these results are doubtful; see the notes after them.", "structure": {"cell": {"a": 5.512, "c": 4.27}, "sites": [["Cu", "6h", 0.8446, 0.6892, 0.25], ["Sn", "2c", "1/3", "2/3", 0.25]], "relaxed_in": "r²SCAN", "starting_structure": "a calculated one from the Materials Project"}, "values": {"seebeck_coefficient_microvolt_per_K": null}, "ground_state": {"method": "r²SCAN", "program": "dft", "energy_above_hull_meV_per_atom": 26, "magnetic_order": "none"}, "notes_on_the_results": {"notes": ["The interpolation misses further points by about 13 meV, which is more than our check allows. So the figures are only a guide, and aren't counted as this crystal's values.", "The undoped crystal's own electrons and holes change the coefficient by 10 μV/K or more up to 10²¹ per cm³ at 300 K, up to 10²¹ at 600 K and up to 10²¹ at 900 K, and the second set's often at heavier doping and lower temperature too. Those values, of which some even have their sign reversed, hang on the overlap, and on giving electrons and holes the same relaxation time. r²SCAN can close a real gap.", "The bands have an overlap of 3.20 eV, against an overlap of 3.29 eV without spin–orbit coupling. A narrow gap or an overlap can change much with the method, and these results with it.", "Within 0.3 eV of their bottom, the conduction bands have minima at A (one valley). Valleys with a barrier of under 15 meV between them count as one.", "BoltzTraP2 interpolated the bands from 742 k-points that symmetry leaves distinct, and misses further points in and around the overlap by about 13 meV.", "If the real crystal has a gap, even HSE06 may leave it too narrow or closed, since the structure was relaxed without one, which can move the bonds that set it.", "The undoped values hang on the overlap, and the coefficient above all on the assumption that electrons and holes have the same relaxation time. At 300, 600 and 900 K the two sets disagree even in its sign, so the bands alone don't settle it.", "No doping that was calculated gives the coefficient the carriers' own sign, so they have no power factor."]}, "run_times": {"this_property": ["r²SCAN+SOC single point with band energies, 4 runs (8 atoms, 640 k-points): from 18 s (bands at 40 k-points) to 37 s (bands at 228 k-points) on 16 vCPUs (AMD EPYC), summing to 2.0 min.", "BoltzTraP2, band interpolation and Boltzmann transport (8 atoms, 22 bands, 742 irreducible k-points): 57 s on 4 vCPUs (AMD EPYC).", "BoltzTraP2, band interpolation and search for valleys (8 atoms, 22 bands, 742 irreducible k-points): 35 s on 4 vCPUs (AMD EPYC).", "Together these used 38 vCPU-minutes."]}}